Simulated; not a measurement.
{"formula": "RbHgPuTe3", "space_group": "P2_1/m", "property": "Bader charges", "method": {"name": "r²SCAN+rVV10, with Bader's analysis of the density", "program": "our DFT code", "known_error": "In our tests on over 100 crystals, our DFT code's and VASP's mean charges of an element differed by 0.01 e in the median, and by about 0.3 e at most, in perchlorates, where our DFT code's match a calculation with all the electrons."}, "notes": ["Sites are numbered by element in the order of the structure's list, and are given only where an element's atoms differ by 0.05 e or more.", "A Bader charge is not an oxidation state: in a salt it's usually smaller, and in an alloy it also counts how the atoms share the space.", "Our own script averages the atoms' charges, and gives any maximum of the density on a bond between two like atoms of a non-metal or metalloid to those atoms.", "The values leave out spin–orbit coupling.", "The remaining notes are on the crystal's structure and ground state.", "A partly filled 5f shell has several states in r²SCAN, and a calculation can end in one that is up to 0.1 eV per atom above the lowest, with another gap and another ranking of the magnetic orders.", "The ground state's two gaps alone don't show whether spin–orbit coupling has inverted the bands.", "With spin–orbit coupling a gap in r²SCAN+rVV10 is usually too narrow, unless the bands are inverted, so it needn't be nearer the real one than the gap without.", "r²SCAN+rVV10 can choose the wrong magnetic order, or give one to a crystal that really has none."], "caution": "The crystal's structure or ground state is in some doubt; see the notes after the results.", "values": {"mean_charges_e": {"Rb": 0.8, "Hg": 0.07, "Pu": 1.61, "Te": -0.83}, "charges_of_unlike_sites_e": {"Te1": -0.8, "Te2": -1.14, "Te3": -0.54}, "mean_basin_volumes_Å3": {"Rb": 29.6, "Hg": 26.6, "Pu": 23.2, "Te": 46.2}}, "structure": {"cell": {"a": 9.394, "b": 4.567, "c": 10.836, "beta": 107.01}, "sites": [["Rb", "2e", 0.2264, 0.25, 0.2653], ["Hg", "2e", 0.0899, 0.25, 0.6206], ["Pu", "2e", 0.6821, 0.25, 0.1381], ["Te", "2e", 0.0891, 0.25, 0.8767], ["Te", "2e", 0.5367, 0.25, 0.8401], ["Te", "2e", 0.7685, 0.25, 0.4553]], "relaxed_in": "r²SCAN+rVV10", "starting_structure": "a calculated one from the Alexandria database"}, "ground_state": {"method": "r²SCAN+rVV10", "program": "our DFT code", "energy_above_hull_meV_per_atom": 16, "magnetic_order": "ferromagnetic"}, "notes_on_the_results": {"notes": ["The remaining notes are on the crystal's structure and ground state.", "The ground state's moments on plutonium are the spins alone, without the orbital moments that spin–orbit coupling brings. The real moments on plutonium, and their order, may be quite different, or they may vanish.", "In r²SCAN+rVV10, a gap as narrow as this crystal's is often half the real one, or less."]}, "run_times": {"this_property": ["Our DFT code, r²SCAN+rVV10 single point with Bader charges (12 atoms, 96 k-points, spin-polarised): 2.1 min on 16 vCPUs (Intel Xeon)."]}}